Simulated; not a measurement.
{"material": "amorphous SiO₂/largely crystalline HfO₂ with an oxide layer of 75% Pb and 25% Ce", "family": "dipole layers between amorphous silica and largely crystalline hafnia", "design": {"dopant": "Pb", "codopant": "Ce", "share": 25}, "added_cations_1e14_per_cm2": {"Ce": 1.81, "Pb": 5.44}, "method": "Learned potentials made this structure. NEP89 quenched the two films, and PET-MAD relaxed them, and then, with every mass set to 25 u, melted the middle of the stack at 5000 K, held it at 3200 K for 4.5 ps, cooled it to 1400 K in 9 ps and then to 100 K, and relaxed it. r²SCAN at 500 eV (PAW, Γ point, dipole correction) then relaxed it for up to 12 steps, towards 0.12 eV/Å. Atoms tagged 0 stayed where the potentials put them, and those tagged 2 moved as one body. The undoped stacks' and crystalline oxides' values were calculated beforehand in the DFT code, with the same PAW files. A threshold shift is the vacuum step of a blank, which is the same stack with a layer of HfO₂, less this stack's.", "check_against_measurements": "This method missed its check: for six elements, differences between mean shifts were 0.32 V off, where 0.25 was allowed and predicting no change gives 0.44. That supports a large change's direction, and not its size. The other quantities are unchecked. No measured shift was compared for Ce. No measured shift was compared for Pb.", "limits": "There is no silicon channel, gate metal or fixed charge, and the layer was put at the interface by hand. The potentials have no explicit long-range electrostatics. PET-MAD's energies favour large dipoles more than r²SCAN's do, so it probably exaggerates differences between layers. The slab's free faces can set its gap. The melt's height is fixed by an assumed volume for each oxide, which the added thickness mostly repeats.", "note": "This is one small glass. Its step scatters from glass to glass by 0.6 to 1.2 V, depending on the layer, so only the mean of many is a prediction. A state's shares are as the DFT code divides it among the atoms, and another division would give other shares.", "zero_of_the_shifts": "The blank only adds HfO₂ to HfO₂, which should shift nothing, yet its vacuum step lies 0.26 ± 0.05 V from that of the stack with no layer, for an unknown cause. So the zero of these shifts is unsure by about that much, and those from the blank were mostly more negative than the measured ones.", "threshold_shift_of_all_cells_V": {"mean": -0.707, "standard_error": 0.065, "cells": 122, "mean_from_the_stack_with_no_layer": -0.448}, "r2SCAN": {"vacuum_step_hafnia_less_silica_eV": -2.3, "slab_gap_eV": 0.641, "highest_filled_state_shares": {"O": 0.88, "Si": 0.03, "Hf": 0.01, "Ce": 0.0, "Pb": 0.07}, "lowest_empty_state_shares": {"O": 0.03, "Si": 0.0, "Hf": 0.0, "Ce": 0.97, "Pb": 0.0}, "threshold_shift_V": 1.129, "largest_force_left_eV_per_angstrom": 0.112, "dopants": {"Ce": {"effective_coordination_number": 4.26, "oxygen_bond_angstrom": 2.204, "share_of_its_oxygens_on_Si": 0.2, "share_of_its_oxygens_on_Hf": 0.8}, "Pb": {"effective_coordination_number": 3.84, "oxygen_bond_angstrom": 2.37, "share_of_its_oxygens_on_Si": 0.5, "share_of_its_oxygens_on_Hf": 0.5}}, "Si_O_Si_bridges": 45, "oxygens_on_one_Si": 7, "O_O_bonds": 0}, "structure_from_the_learned_potentials": {"cell_angstrom": [10.5, 10.5, 30.0], "elements": "O O O O O Si Si O O O O O O O Si O O Si O O O Si Si Si Si O O Si O O O Si O Si O O O O O O O Si O O O Si O Si O O Si Si O O Si O Si O O Si Si O O O Si O Si O O Si O Si Hf Hf Hf Hf Hf O O O O Hf O O Hf O Hf Hf Hf O O O O Hf O Hf O O O O O O O O O O O O O O O Hf Hf O Hf O Hf O O O Hf O Hf O O O O Hf O Hf O Hf Hf Hf O O O O O O O O O Hf O O Ce O O O Pb O O O Pb Pb Ce Pb Pb O O Pb", "tags": "111011110011111000011110100010110000011011011000010000010010110001100001212121212122212122111222111222212211211212212212111122111111212212212211111111111111111111", "positions_angstrom": [[4.477, 9.817, 16.313], [2.263, 8.5, 10.919], [1.959, 4.739, 10.227], [6.349, 4.383, 5.872], [6.857, 8.97, 9.326], [3.496, 7.584, 13.168], [3.089, 4.991, 11.335], [5.497, 7.263, 11.648], [3.03, 7.819, 6.225], [0.044, 4.913, 8.603], [0.016, 0.425, 9.9], [10.099, 4.83, 12.02], [10.264, 7.881, 12.814], [6.718, 5.001, 11.562], [2.87, 10.096, 11.679], [4.617, 9.996, 6.393], [5.6, 1.878, 5.879], [1.66, 4.864, 8.659], [2.139, 3.711, 7.627], [4.404, 5.217, 10.433], [7.756, 8.325, 12.229], [6.781, 3.351, 11.538], [2.484, 9.145, 9.475], [7.954, 4.515, 6.137], [5.772, 6.026, 10.664], [3.749, 8.804, 8.574], [10.024, 2.492, 7.558], [2.183, 3.877, 6.006], [6.652, 2.836, 10.0], [4.959, 3.397, 7.952], [1.376, 0.017, 12.225], [9.593, 3.406, 11.578], [3.728, 3.622, 5.576], [8.817, 10.15, 6.273], [9.662, 0.844, 5.541], [1.021, 2.878, 5.411], [1.15, 9.013, 8.571], [5.576, 2.719, 12.394], [6.463, 6.326, 9.271], [2.187, 6.271, 8.064], [2.868, 6.242, 12.372], [4.086, 2.366, 11.81], [5.723, 0.973, 8.351], [9.576, 8.534, 10.197], [2.955, 0.094, 10.093], [6.803, 7.678, 8.424], [1.872, 5.429, 5.597], [10.202, 9.527, 9.055], [5.679, 7.827, 7.254], [3.668, 0.943, 12.342], [5.149, 3.364, 6.324], [10.038, 2.383, 5.93], [9.385, 9.998, 7.774], [8.171, 4.303, 7.752], [5.798, 0.552, 6.769], [4.167, 2.36, 10.183], [9.48, 3.697, 8.5], [8.848, 3.365, 5.39], [8.16, 2.987, 12.266], [4.233, 8.568, 7.059], [9.279, 8.662, 11.814], [9.27, 3.21, 10.0], [7.244, 10.468, 6.389], [8.555, 5.945, 5.62], [9.135, 7.288, 6.339], [3.154, 3.64, 12.227], [5.363, 2.368, 9.116], [8.223, 7.359, 7.698], [0.26, 7.228, 6.517], [1.817, 6.752, 6.552], [8.934, 8.699, 5.538], [0.083, 0.663, 11.488], [0.97, 1.324, 24.173], [5.3, 1.266, 20.486], [3.565, 3.075, 23.088], [2.488, 10.222, 19.455], [8.813, 6.574, 23.065], [2.435, 1.303, 15.11], [2.448, 4.823, 22.793], [9.125, 8.653, 18.292], [7.693, 4.825, 22.781], [2.44, 6.331, 19.359], [4.935, 3.079, 24.562], [7.378, 10.069, 24.599], [6.23, 1.323, 24.185], [9.486, 1.275, 18.535], [3.566, 6.576, 23.086], [9.981, 1.249, 20.417], [8.811, 10.074, 23.064], [2.122, 3.072, 24.61], [1.479, 1.524, 20.131], [2.281, 4.266, 15.145], [6.142, 6.801, 19.887], [6.23, 4.824, 24.182], [10.18, 3.074, 24.54], [0.974, 4.822, 24.175], [10.316, 1.002, 16.05], [9.971, 3.879, 15.775], [3.929, 1.281, 18.914], [4.975, 1.331, 22.603], [4.975, 8.325, 22.602], [7.379, 6.574, 24.596], [2.12, 6.575, 24.602], [3.403, 8.323, 19.031], [7.694, 8.324, 22.778], [10.222, 1.328, 22.584], [0.584, 9.707, 19.647], [9.234, 4.707, 18.561], [10.223, 8.328, 22.585], [3.805, 4.686, 18.822], [1.438, 4.54, 19.997], [6.231, 8.322, 24.18], [9.953, 4.959, 20.329], [7.378, 3.076, 24.598], [0.974, 8.325, 24.173], [0.547, 6.906, 19.693], [3.563, 10.078, 23.085], [4.934, 10.078, 24.557], [8.906, 10.111, 20.971], [2.119, 10.075, 24.606], [1.062, 2.705, 15.7], [2.323, 7.852, 14.307], [3.653, 1.113, 16.597], [6.397, 2.861, 20.047], [10.181, 6.576, 24.54], [4.934, 6.576, 24.562], [9.259, 3.084, 20.907], [9.566, 8.338, 20.154], [2.129, 6.179, 17.376], [5.038, 8.335, 20.446], [4.654, 2.861, 16.482], [10.463, 10.145, 17.512], [8.811, 3.075, 23.065], [2.614, 3.019, 19.424], [2.447, 1.327, 22.79], [10.222, 4.823, 22.587], [8.833, 6.56, 20.939], [2.449, 8.328, 22.792], [4.973, 4.829, 22.602], [3.737, 10.111, 21.026], [10.178, 10.08, 24.539], [7.694, 1.324, 22.787], [0.691, 8.57, 16.492], [3.569, 4.516, 16.62], [4.661, 6.196, 16.573], [0.105, 2.195, 11.976], [5.585, 4.818, 20.353], [2.027, 0.103, 17.567], [2.112, 2.926, 17.428], [4.723, 7.253, 14.179], [0.655, 9.615, 14.35], [9.362, 10.301, 12.143], [3.811, 9.089, 12.617], [3.729, 6.557, 20.952], [6.141, 9.594, 11.23], [10.264, 6.522, 17.027], [3.575, 7.927, 16.272], [0.535, 5.873, 13.675], [6.806, 6.707, 13.53], [3.902, 3.001, 20.972], [6.097, 9.985, 20.078], [8.469, 3.017, 17.194]]}, "structure_after_r2SCAN": {"cell_angstrom": [10.5, 10.5, 30.0], "elements": "O O O O O Si Si O O O O O O O Si O O Si O O O Si Si Si Si O O Si O O O Si O Si O O O O O O O Si O O O Si O Si O O Si Si O O Si O Si O O Si Si O O O Si O Si O O Si O Si Hf Hf Hf Hf Hf O O O O Hf O O Hf O Hf Hf Hf O O O O Hf O Hf O O O O O O O O O O O O O O O Hf Hf O Hf O Hf O O O Hf O Hf O O O O Hf O Hf O Hf Hf Hf O O O O O O O O O Hf O O Ce O O O Pb O O O Pb Pb Ce Pb Pb O O Pb", "tags": "111011110011111000011110100010110000011011011000010000010010110001100001212121212122212122111222111222212211211212212212111122111111212212212211111111111111111111", "positions_angstrom": [[4.301, 9.05, 16.8], [2.348, 8.382, 10.911], [1.945, 4.712, 10.229], [6.349, 4.383, 5.872], [6.863, 8.977, 9.33], [3.431, 7.408, 13.33], [3.054, 4.896, 11.362], [5.397, 7.189, 11.749], [3.03, 7.819, 6.225], [0.044, 4.913, 8.603], [-0.036, 0.355, 9.995], [10.07, 4.68, 12.007], [10.258, 7.628, 12.762], [6.681, 4.965, 11.61], [2.796, 9.946, 11.773], [4.617, 9.996, 6.393], [5.6, 1.878, 5.879], [1.66, 4.864, 8.659], [2.139, 3.711, 7.627], [4.387, 5.139, 10.491], [7.762, 8.039, 12.083], [6.719, 3.306, 11.55], [2.483, 9.117, 9.489], [7.954, 4.515, 6.137], [5.726, 5.994, 10.711], [3.749, 8.804, 8.574], [10.024, 2.492, 7.558], [2.183, 3.877, 6.006], [6.611, 2.851, 10.002], [4.959, 3.397, 7.952], [1.294, -0.181, 12.359], [9.552, 3.256, 11.569], [3.728, 3.622, 5.576], [8.817, 10.15, 6.273], [9.662, 0.844, 5.541], [1.021, 2.878, 5.411], [1.15, 9.013, 8.571], [5.517, 2.646, 12.394], [6.42, 6.37, 9.338], [2.187, 6.271, 8.064], [2.81, 6.102, 12.461], [4.034, 2.238, 11.809], [5.723, 0.973, 8.351], [9.615, 8.438, 10.151], [2.845, 0.045, 10.198], [6.803, 7.678, 8.424], [1.872, 5.429, 5.597], [10.202, 9.527, 9.055], [5.679, 7.827, 7.254], [3.62, 0.824, 12.394], [5.149, 3.364, 6.324], [10.038, 2.383, 5.93], [9.385, 9.998, 7.774], [8.171, 4.303, 7.752], [5.798, 0.552, 6.769], [4.149, 2.255, 10.184], [9.48, 3.697, 8.5], [8.848, 3.365, 5.39], [8.099, 2.907, 12.251], [4.233, 8.568, 7.059], [9.293, 8.449, 11.76], [9.278, 3.132, 9.982], [7.244, 10.468, 6.389], [8.555, 5.945, 5.62], [9.135, 7.288, 6.339], [3.093, 3.516, 12.214], [5.341, 2.353, 9.111], [8.223, 7.359, 7.698], [0.26, 7.228, 6.517], [1.817, 6.752, 6.552], [8.934, 8.699, 5.538], [0.02, 0.484, 11.6], [0.839, 0.472, 24.72], [5.121, 0.409, 21.026], [3.434, 2.223, 23.636], [2.339, 9.377, 19.947], [8.682, 5.722, 23.612], [2.218, 0.507, 15.612], [2.317, 3.971, 23.34], [9.039, 7.794, 18.811], [7.562, 3.973, 23.328], [2.317, 5.531, 19.844], [4.804, 2.227, 25.109], [7.246, 9.217, 25.146], [6.098, 0.471, 24.732], [9.352, 0.442, 19.068], [3.434, 5.724, 23.633], [9.87, 0.389, 20.943], [8.68, 9.222, 23.611], [1.991, 2.22, 25.157], [1.36, 0.708, 20.643], [2.043, 3.479, 15.676], [5.988, 5.946, 20.477], [6.099, 3.972, 24.729], [10.049, 2.222, 25.087], [0.843, 3.97, 24.722], [10.124, 0.237, 16.535], [9.806, 3.135, 16.602], [3.781, 0.439, 19.416], [4.844, 0.479, 23.15], [4.844, 7.473, 23.149], [7.248, 5.722, 25.143], [1.989, 5.723, 25.149], [3.268, 7.492, 19.602], [7.563, 7.472, 23.325], [10.091, 0.476, 23.131], [0.454, 8.88, 20.183], [9.028, 3.934, 19.166], [10.092, 7.476, 23.132], [3.701, 3.882, 19.292], [1.316, 3.71, 20.46], [6.1, 7.47, 24.727], [9.849, 4.129, 20.886], [7.247, 2.224, 25.145], [0.843, 7.473, 24.72], [0.459, 6.083, 20.271], [3.432, 9.226, 23.632], [4.803, 9.226, 25.104], [8.788, 9.258, 21.514], [1.988, 9.223, 25.153], [0.843, 1.968, 16.253], [2.255, 7.515, 14.518], [3.451, 0.338, 17.097], [6.217, 2.02, 20.59], [10.05, 5.724, 25.087], [4.803, 5.724, 25.109], [9.152, 2.234, 21.449], [9.46, 7.495, 20.676], [2.016, 5.433, 17.849], [4.862, 7.498, 21.003], [4.45, 2.064, 16.941], [10.302, 9.294, 17.923], [8.68, 2.223, 23.612], [2.486, 2.191, 19.927], [2.316, 0.475, 23.337], [10.091, 3.971, 23.134], [8.723, 5.723, 21.495], [2.318, 7.476, 23.339], [4.842, 3.977, 23.149], [3.571, 9.282, 21.562], [10.047, 9.228, 25.086], [7.562, 0.472, 23.334], [0.317, 7.868, 16.639], [3.388, 3.738, 17.069], [4.438, 5.384, 16.647], [-0.011, 2.022, 12.066], [5.403, 3.973, 20.905], [1.853, -0.788, 18.053], [1.968, 2.058, 17.939], [4.653, 6.998, 14.336], [0.586, 9.267, 14.625], [9.302, 10.065, 12.192], [3.618, 8.946, 12.854], [3.583, 5.695, 21.491], [6.147, 9.462, 11.258], [10.126, 5.616, 17.441], [3.442, 7.182, 16.428], [0.449, 5.698, 13.651], [6.793, 6.572, 13.526], [3.755, 2.17, 21.503], [5.935, 9.14, 20.654], [8.253, 2.191, 17.892]]}, "run_times": ["melt and quench of 2 cells with the learned potential PET-MAD, 64 runs (162 atoms): 2,190 to 7,304 s each on 4 vCPUs (AMD EPYC, Intel Xeon).", "r²SCAN relaxation, 128 runs (162 atoms): 320 to 14,587 s each on 16 vCPUs (AMD EPYC, Intel Xeon).", "HSE06 single point, 3 runs (162 atoms): 591 to 923 s each on 16 vCPUs (AMD EPYC)."]}